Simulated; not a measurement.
{"formula": "Ti3Co2In", "space_group": "P4/mmm", "property": "altermagnetism and spin splitting", "method": {"name": "r²SCAN", "program": "dft", "known_error": "Its classing of a given order agreed with a second analysis for all 137 antiferromagnets in our tests, so it is as sure as the calculated order and structure."}, "notes": ["The remaining notes are on the crystal's structure and ground state.", "r²SCAN puts the magnetic metals Cr, Fe and Co too low in energy beside many of their compounds, so one that has been made can seem unstable, most of all where that element is among its competing phases.", "r²SCAN can give a metal moments that are too large, or that the real one lacks, and can choose the wrong order."], "caution": "The crystal's structure or ground state is in some doubt; see the notes after the results.", "values": {"is_altermagnet": false, "largest_spin_moment_within_a_sphere_μB": 1.31}, "structure": {"cell": {"a": 2.941, "c": 10.574}, "sites": [["Ti", "1a", 0, 0, 0], ["Ti", "2g", 0, 0, 0.2884], ["Co", "2h", 0.5, 0.5, 0.1393], ["In", "1d", 0.5, 0.5, 0.5]], "relaxed_in": "r²SCAN", "starting_structure": "a guess, made by putting other elements into a known structure and scaling its cell"}, "ground_state": {"method": "r²SCAN", "program": "dft", "energy_above_hull_meV_per_atom": 42, "magnetic_order": "antiferromagnetic", "kind_of_order_is_decided_in_this_method": false}, "notes_on_the_results": {"notes": ["In the calculated order, spins are parallel out to 7.21 Å, and opposed in all of the Co–Co pairs at 7.63 Å and in all at 8.18 Å. The real crystal's pattern can be another.", "It isn't an altermagnet, since a translation takes one spin's atoms to the other's, which makes the two spins' bands the same at every k-point. None of the orders that were searched is one.", "The remaining notes are on the crystal's structure and ground state.", "The magnetic order is undecided, since the lowest states are too close to rank with confidence."]}}